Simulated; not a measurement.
{"formula": "SrCa4O5", "space_group": "C2/m", "property": "doping limits", "method": {"name": "r²SCAN supercells of the charged native defects, at one k-point, corrected for their size, and set against HSE06's band edges", "program": "VASP 6.6.1, with our DFT code for the band edges and the permittivity, and pydefect 0.10.1 for the correction", "known_error": "Where two crystals' limits differed by 0.75 eV or more, the one with the lower value had reached the higher measured carrier density in 26 of 26 p-type pairs, mostly against three oxides, and 36 of 47 n-type ones, and in wide gaps the limits can be too hopeful by 0.7 eV or more."}, "notes": ["The limits are from vacancies of Sr, Ca and O; interstitial Sr, Ca and O; the antisites O on Sr, O on Ca, Sr on O and Ca on O. Net charges are in brackets, with any spin. With its electrons paired, each is taken at its usual charges, or, if it has none, at growing charges of both signs, up to one that is too great for it, and beyond 4 only as far as its ions' full charges lead. Unpaired electrons are tried where one of those states has a level for them. A listed state needn't be the defect's stable one anywhere in the gap, and at a high charge may include carriers that the host traps beside it. The supercell has 80 atoms, and its images lie 10.9 Å apart. There, at one mean-value k-point, away from Γ, VASP relaxed 98 defect structures with PBEsol, and then, with r²SCAN, each defect's best at each charge that it held. A relaxation stops, often at its first step in the second functional, once it is predicted to gain under 4 meV more in the first or 8 meV in the second, and that gain is counted. One that runs out of steps may have up to 50 meV left. The size correction (after Kumagai and Oba) uses a static permittivity of 15.0 to 16.1 by axis.", "A limit is the Fermi level at which the first of these native defects costs nothing, and says nothing of whether a dopant dissolves or is shallow.", "The remaining notes are on the crystal's structure and ground state.", "The gap in r²SCAN is typically 20 to 30% too narrow, by our tests."], "caution": "Some of these results are doubtful; see the notes after them.", "structure": {"cell": {"a": 11.429, "b": 3.44, "c": 8.452, "beta": 119.49}, "sites": [["Sr", "2a", 0, 0, 0], ["Ca", "4i", 0.1979, 0, 0.7962], ["Ca", "4i", 0.399, 0, 0.5952], ["O", "2c", 0, 0, 0.5], ["O", "4i", 0.2039, 0, 0.3082], ["O", "4i", 0.3951, 0, 0.1074]], "relaxed_in": "r²SCAN", "starting_structure": "a calculated one from the Alexandria database"}, "values": {"host_band_gap_eV": 5.16, "p_type_limit_above_valence_band_eV": 0.05, "n_type_limit_below_conduction_band_eV": 0.01, "growth_for_these_limits": "the best for each doping", "are_only_lower_bounds": true}, "ground_state": {"method": "r²SCAN", "program": "our DFT code", "energy_above_hull_meV_per_atom": 20, "magnetic_order": "none"}, "notes_on_the_results": {"notes": ["Aligned by the mean electrostatic potential, HSE06's valence-band top lies 0.73 eV below r²SCAN's, and its conduction-band bottom 0.37 eV above r²SCAN's, whose gap is 4.06 eV with the supercell's settings. The chemical potentials are bounded by the crystal's competing phases, calculated in our DFT code with r²SCAN at 0 K, and by O₂ at 1000 K and 1 bar, with free energies from CODATA and the NIST-JANAF tables. Any lower form of its own formula is ignored. These energies put the crystal 20 meV per atom above its competing phases of other formulas, which is within the functional's error, so it is taken as level with them, which narrows the chemical potentials' range or fixes them.", "p-type limit: 0.05 eV, counted from the valence-band top into the gap. With the Fermi level there, the O vacancy (2+) costs nothing. This is with chemical potentials, counted from the elements at 0 K, of −4.85 eV for Sr, −5.34 eV for Ca and −1.10 eV for O, in equilibrium with O₂ gas at 1000 K and 1 bar, solid CaO from the Materials Project and solid SrO from the Materials Project.", "In that growth, with the Fermi level at the valence-band top, the formation energies, in the order in which the donors would pin it, are −0.10 eV for the O vacancy (2+), 4.40 eV for Ca on O (4+), 4.42 eV for Sr on O (4+), 3.17 eV for interstitial Ca (2+), 5.95 eV for Ca on O (3+, spin 1/2), 2.19 eV for the O vacancy (+, spin 1/2), 6.75 eV for Sr on O (3+, spin 1/2), 4.50 eV for interstitial Sr (2+), 8.88 eV for Ca on O (2+), 10.04 eV for Sr on O (2+), 8.77 eV for interstitial Sr (+, spin 1/2) and 14.24 eV for Sr on O (+, spin 1/2). Around the O vacancy (2+), its 6 nearest Ca (at first 2.42 Å away) move about 0.2 Å outwards.", "n-type limit: 0.01 eV, counted from the conduction-band bottom into the gap. With the Fermi level there, the Sr vacancy (2−) costs nothing. This is with chemical potentials, counted from the elements at 0 K, of 0.00 eV for Sr, −0.49 eV for Ca and −5.95 eV for O, in equilibrium with elemental Sr, solid CaO from the Materials Project and solid SrO from the Materials Project.", "In that growth, with the Fermi level at the conduction-band bottom, the formation energies, in the order in which the acceptors would pin it, are −0.03 eV for the Sr vacancy (2−), 0.20 eV for the Ca vacancy (2−), 3.97 eV for O on Ca (4−), 4.54 eV for O on Sr (4−), 2.91 eV for interstitial O (2−), 5.18 eV for O on Ca (3−, spin 1/2), 5.24 eV for O on Sr (3−, spin 1/2), 11.60 eV for Ca on O (4−), 6.44 eV for O on Sr (2−), 6.48 eV for O on Ca (2−), 10.76 eV for Ca on O (3−, spin 1/2), 9.55 eV for Ca on O (2−), 4.98 eV for the Ca vacancy (−, spin 1/2), 5.02 eV for interstitial O (−, spin 1/2), 10.07 eV for Sr on O (2−), 8.88 eV for Ca on O (−, spin 1/2), 10.05 eV for O on Sr (−, spin 1/2), 10.31 eV for O on Ca (−, spin 1/2) and 10.35 eV for Sr on O (−, spin 1/2). Where a defect costs more at a greater charge, by these energies it never takes that charge with the Fermi level in the gap. Around the Sr vacancy (2−), its 6 nearest O (at first 2.50 Å away) move about 0.15 Å outwards.", "HSE06 often falls short in a gap this wide. DD-RSH-CAM, a hybrid whose exact exchange follows the crystal's screening in r²SCAN, puts the band edges 6.8 eV apart, by our DFT code and without spin–orbit coupling. In oxides that is often 0.5 eV or more too wide. With its edges in place of HSE06's, the same defects would give a p-type limit of 1.11 eV and an n-type limit of 0.63 eV. In our tests on four oxides and nitrides, published n-type limits lay within about 0.2 eV of DD-RSH-CAM's, and three p-type ones between the two hybrids'.", "O on Sr (2+), O on Sr (+), O on Ca (2+), O on Ca (+) and the Sr vacancy (−) are left out, since each doesn't hold that charge here, and takes electrons from the valence band or from distant atoms. Sr on O (4−) and Sr on O (3−) are left out, since each doesn't hold that charge here, and gives electrons to the conduction band or to distant atoms. Whether a defect holds a charge was tested only in PBEsol or r²SCAN, so a state that is left out might be held with the Fermi level between r²SCAN's band edge and HSE06's. Both limits lie beyond r²SCAN's own band edges, so such a state could pin the Fermi level sooner. A hole or an electron in a wide orbital that is made of a band's own states is taken to move with that band's edge from r²SCAN to HSE06. The formation energies above include that change, which is 0.73 eV for the Ca vacancy (−, spin 1/2), 0.74 eV for Ca on O (2−) and 0.37 eV for Ca on O (−, spin 1/2).", "A self-trapped hole in the perfect crystal, which isn't counted here, costs nothing with the Fermi level 0.26 eV above the valence-band top, so by this method it pins the Fermi level there first."]}, "run_times": {"this_property": ["Our DFT code, r²SCAN single point (10 atoms, 81 k-points): 8 s on 4 vCPUs (AMD EPYC).", "Our DFT code, HSE06 single point (10 atoms, 36 k-points): 27 s on 16 vCPUs (AMD EPYC).", "Our DFT code, r²SCAN single point with band energies (10 atoms, 144 k-points, bands at 4 k-points): 10 s on 4 vCPUs (AMD EPYC).", "Our DFT code, r²SCAN DFPT Γ-point phonons, permittivity and Born charges with their ground state (10 atoms, 81 k-points, further k-points of its own for the field's response): 19 s on 16 vCPUs (AMD EPYC).", "pydefect, finite-size charge corrections, 129 runs: 1 to 4 s each on 4 vCPUs, summing to 4.5 min.", "Our DFT code, r²SCAN DFPT permittivity and Born charges with their ground state (10 atoms, 81 k-points, further k-points of its own for the field's response): 9 s on 16 vCPUs (AMD EPYC).", "Our DFT code, RPA@r²SCAN dielectric matrix at one q-point with its ground state (10 atoms, 3 k-points, 1,298 empty bands, 150 eV screening cutoff): 12 s on 16 vCPUs (AMD EPYC).", "Our DFT code, DD-RSH-CAM single point (10 atoms, 36 k-points): 21 s on 16 vCPUs (AMD EPYC).", "Its runs, timed or not, include those on the perfect crystal, and any on an element, but not those behind its hull of competing phases."]}}